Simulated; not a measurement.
{"defect": "a vacancy of S", "passivant": "H", "place": "1.5 Å into the monolayer MoS₂ from interface 1, monolayer MoS₂ under amorphous HfO₂", "stack": "amorphous HfO₂ on monolayer MoS₂", "series": ["the passivants of one S vacancy (at S7, a vacancy of S) in a stack of amorphous HfO₂ on monolayer MoS₂, by the passivant", "H, at the vacancy that S7 leaves in a stack of amorphous HfO₂ on monolayer MoS₂, and in stacks of the same bonding, by the sheet's metal"], "model": "The clean cell has 198 atoms and is 12.7 × 11.0 Å in the plane. It repeats 6 Å of monolayer MoS₂ and 13 Å of amorphous HfO₂, with no vacuum. The periodic stack alternates unstrained monolayer MoS₂ with amorphous HfO₂, whose outermost O atoms are 11 Å apart, across van der Waals gaps. One S atom has a weak bond of 2.9 Å to an exposed Hf. The oxide's faces have 2.9 hydroxyl groups per nm². The oxide was melted and quenched alone, between flat walls, on the learned potential NEP89, and then annealed on the learned potential PET-MAD, while a restraint kept the film from polarising along the normal. This one was chosen from 8 that r²SCAN+rVV10 relaxed, by their energies, gaps, built-in fields and odd coordinations. r²SCAN+rVV10 aged it by keeping whichever of 252 local disturbances lowered it without ordering the glass further, and relaxed its atoms and its period. It is one model of many possible local structures.", "method": "Plane-wave PAW DFT in our DFT code, with waves that fade out about a cutoff of 510 eV and end at 561, the one k-point (¼, ¼, ¼) and 0.01 eV of Gaussian smearing. The meta-GGA r²SCAN and the screened hybrid HSE06 each relaxed all the atoms, at a fixed lattice. In this stack r²SCAN has rVV10 and HSE06 has D3(BJ), and the others have no dispersion. In the model that corrects for periodic images, the sheet has its bulk crystal's permittivities over one layer's spacing, and a further 0.6 Å of vacuum, with smoothed edges, parts it from the insulator on each side. That width was fitted to the far atoms' potentials in 58 charged states of such stacks with glasses, and in five with h-BN. The learned potential PET-MAD, which knows no charge, relaxed 48 starts of the bare defect and 42 with the passivant, and proposed their forms. Rough neutral single points, and then the relaxed states' orbitals, suggested which charges could be stable with the Fermi level between about -0.3 and 2.4 eV on HSE06's scale below. No charge past ±4 was tried, nor past ±2 in a cell that differs from the clean one only by an O atom or an added H. r²SCAN relaxed the likeliest forms, and any that were built by rule, with the charge +4, +3, +2, +1, 0, −1, −2, −3 or −4 when bare and +1, 0, −1, −2 or −3 with the passivant. In each charge that the bare defect or the passivated one held, it also relaxed any new form among the lowest two that another learned potential found from those forms and 32 or more distortions. For the bare and the passivated defect that search had two rounds, whose starts and forms are counted together, repeats included. The second had more and other distortions, and handed up to twice as many forms to r²SCAN. In the end each charge's Gaussian was moved across the layers from the defect's centre, by its fitted dipole over that charge and by 4 Å at most. The dipole was fitted again there, and that correction is the one used unless it gave a lower energy. The forms were then ranked again. HSE06 relaxed the lowest of them, and further starts. Each charge's lowest state was then solved again with a free spin and a search for lower electronic states. A charge counts only if it stays at the defect, and its periodic images are removed by this study's own solution of Komsa and Pasquarello's model for layered dielectrics. The single points are only of the charges that HSE06 holds. So small a cell can't show a shallow level. A layer's band edges are calculated apart, in the same functional on a k-mesh, and lined up by the potential at its inner atoms. They are the bulk material's, and lack a thin layer's confinement, though a monolayer's are those of the lone sheet. A crystal's have r²SCAN's shift from spin–orbit coupling, which nothing else has, and a glass's lie in the tails of its bands. No energy has vibrations or temperature.", "known_errors": "Against 10 measured activation energies of H₂'s reaction with dangling bonds and of the H's loss, with zero-point terms, HSE06 was 0.35 eV off on average (16% of their size). That missed our marks, but beat predicting no change between like cases. The others' mean misses were: HISS 0.36 eV (17%), r²SCAN 0.39 eV (18%). At the Si and Ge of a channel, its barriers counted from H₂ in the gas were on average 0.33 eV too low (21%), and its energies to free an H atom 0.48 eV too high (18%). Some of the measured barriers count from H₂ dissolved in the oxide, which could move that first error by 0.1 eV (6%) either way. Those are all in Si, SiGe, SiC or SiO₂, and no other material's, passivant's or step's energy was checked. r²SCAN's anharmonic X–H stretches were on average 2.6% from 12 measured ones, some of them on free surfaces. That failed our check, as it did no better between like cases than predicting no change. Against 10 measured levels of dangling bonds at Si and SiC under SiO₂, HSE06 was 0.58 eV off on average (28% of the gap). That failed our check, as it did no better between like cases than predicting no change. On Si its +1/0 levels were on average 0.31 eV too low (28%), and its 0/−1 levels 0.13 eV too high (12%). On SiC those of a C adatom over a second-layer C, which may not be the measured centre, were 2.01 eV too high (62%). Against 46 measured levels of main-group defects in bulk crystals, placed in the middle of such stacks' channels, HSE06 gave a value for 43, and was 0.13 eV off on average (7% of the gap). That missed our marks, but beat predicting no change between like cases. Against 24 measured levels of transition metals placed likewise, HSE06 was 0.18 eV off on average (13% of the gap). That passed our check. Against 9 measured levels in insulators, which are less surely assigned, HSE06 gave a value for 7, and was 0.54 eV off on average (8% of the insulator's calculated gap), mostly too low. That missed our marks, but beat predicting no change between like cases. Against 36 measured valence offsets at insulators, HSE06 was 0.73 eV off on average (36% of their size), mostly too low. That missed our marks, but beat predicting no change between like cases. HSE06's isotropic hyperfine couplings were a median of 22% from 9 measured ones. That missed our marks, but beat predicting no change between like cases. A 4×4 k-mesh moved r²SCAN's formation energies of seven defects by up to 0.03 eV (about 1%) in a stack on Si that is 12 Å wide, and a Si vacancy's by 0.18 eV (about 5%) in one of 11 Å. The search for forms had one round unless the method says two, and it can miss a lower one, above all in a glass. After one round, a harder search put some charge over 0.1 eV lower in r²SCAN in 18 of 70 random defects, by 0.55 eV on average (19% of those formation energies) and up to 1.3. After two, a third round did so in 8 of 50 others, by 0.47 eV on average (23% of those formation energies) and up to 1.0. A state with fewer than two unpaired electrons had our DFT code's light search for lower electronic states, and its standard one lowered none of 180 such states. In 139 defects, VASP's r²SCAN levels on the same structures differed by 0.02 eV on average (0.8% of the first layer's HSE06 gap). In 73 cases drawn at random, a wider search from another seed found a passivated form over 0.1 eV lower in r²SCAN for 21, by up to 3.44 eV (74% of its binding energy). In 69 cases, VASP's r²SCAN binding energy on the same structures differed by 0.03 eV on average (0.5%).", "notes": ["In HSE06's charge +1 the passivant has left the vacancy's neighbours, and bonds only to O160. That charge's energies and levels are those of the open vacancy with the passivant beside it.", "In HSE06's charge 0 the passivant has left the vacancy's neighbours, and bonds only to O160. That charge's energies and levels are those of the open vacancy with the passivant beside it.", "The lone interstitial: In HSE06's charge +1 it brings the new bond O160–H199.", "Bare: In r²SCAN charge −1 lies 0.10 eV lower, by its relaxation alone, once the defect has moved to a site nearby, which isn't counted here.", "Bare: HSE06's charge −1 has opposed spins, and is a broken-symmetry state.", "With the passivant: The defect may have further levels in its own layer's wider gap, since a charge whose orbital lies in the bands of monolayer MoS₂ can't be kept on it here.", "With the passivant: In charge +1 it lies 0.1 Å into the amorphous HfO₂ from interface 1, monolayer MoS₂ under amorphous HfO₂.", "With the passivant: HSE06's charge 0 has opposed spins, and is a broken-symmetry state.", "With the passivant: In charge 0 it lies 0.1 Å into the amorphous HfO₂ from interface 1, monolayer MoS₂ under amorphous HfO₂.", "With the passivant: At a level outside the gap of monolayer MoS₂, one of the two charges would in time give its carrier to those bands. It stays at the defect here, since this thin cell's gap is wider or its own atoms hold it."], "conventions": "Edges, levels and orbitals count from each functional's own valence edge of monolayer MoS₂, where that layer comes nearest to the bare defect, though a lone interstitial inside that layer counts from the edge at its own place. A built-in field makes that edge vary with depth, which moves any energy that changes the charge. A binding energy is what it takes to remove the passivant, and a reaction energy is negative where passivation gives energy off. An energy at an edge or at mid-gap has the Fermi level there in monolayer MoS₂, and each defect in its lowest held charge. Atoms keep their numbers in the clean stack, added ones follow those, and z runs across the layers. Each near atom is at its periodic image nearest the defect, so a bond may cross the cell's edge. An IAO charge is an atom's charge in our DFT code's intrinsic atomic orbitals.", "band_edges_eV": {"HSE06": {"monolayer MoS₂": {"valence": 0.0, "conduction": 2.12}, "amorphous HfO₂": {"valence": -0.82, "conduction": 4.74}}, "HISS": {"monolayer MoS₂": {"valence": 0.0, "conduction": 2.14}, "amorphous HfO₂": {"valence": -1.25, "conduction": 5.1}}, "TASK": {"monolayer MoS₂": {"valence": 0.0, "conduction": 1.76}, "amorphous HfO₂": {"valence": -0.36, "conduction": 4.96}}, "r²SCAN": {"monolayer MoS₂": {"valence": 0.0, "conduction": 1.73}, "amorphous HfO₂": {"valence": -0.41, "conduction": 4.0}}}, "binding_energy_eV": {"against a free H atom": {"with both in charge +1": {"HSE06": 4.79, "HISS": 4.89}, "with both in charge 0": {"HSE06": 3.66, "HISS": 4.03, "r²SCAN": 3.34}, "with both in charge −1": {"HSE06": 2.92, "HISS": 2.85, "r²SCAN": 2.83}, "with both in charge −2": {"HSE06": 2.62, "HISS": 2.38, "r²SCAN": 2.64}, "at the valence edge": {"HSE06": 4.79, "HISS": 4.89, "r²SCAN": 4.5}, "at mid-gap": {"HSE06": 3.89, "HISS": 4.03, "r²SCAN": 3.64}, "at the conduction edge": {"HSE06": 2.99, "HISS": 3.02, "r²SCAN": 2.93}}, "against interstitial H, as found at one place 0.2 Å into the amorphous HfO₂": {"at the valence edge, where HSE06 gives that the charge +1": {"HSE06": -0.13, "r²SCAN": 0.03}, "at mid-gap, where HSE06 gives that the charge +1": {"HSE06": 0.03, "r²SCAN": 0.03}, "at the conduction edge, where HSE06 gives that the charge +1": {"r²SCAN": 0.19}}}, "reaction_energy_at_mid-gap_eV": {"exchanging atoms with H₂ molecules": {"HSE06": -1.62, "HISS": -1.77, "r²SCAN": -1.3}}, "effect on the gap of monolayer MoS₂": {"bare, it has a deep level in the gap; with the passivant, it has a deep level in the gap, but in charge +1 and 0 the passivant has left the vacancy": ["HSE06", "HISS", "TASK", "r²SCAN"]}, "lowest_held_charges_as_the_Fermi_level_rises_through_that_gap": {"bare": {"HSE06": ["+1", "0", "−1", "−2"], "HISS": ["+1", "0", "−1", "−2"], "TASK": ["+1", "0", "−1"], "r²SCAN": ["0", "−1"]}, "passivated": {"HSE06": ["+1", "0"], "HISS": ["+1", "0"], "TASK": ["+1", "0"], "r²SCAN": ["+1", "0"]}}, "charge_transition_levels_eV": {"bare": {"+1/0": {"HSE06": 0.16, "HISS": 0.17, "TASK": 0.15}, "0/−1": {"HSE06": 1.47, "HISS": 1.22, "TASK": 1.51, "r²SCAN": 1.32}, "−1/−2": {"HSE06": 2.1, "HISS": 2.05, "TASK": 2.16, "r²SCAN": 1.89}}, "passivated": {"+1/0": {"HSE06": 1.28, "HISS": 1.03, "TASK": 1.29, "r²SCAN": 1.16}, "0/−1": {"HSE06": 2.21, "HISS": 2.4, "TASK": 1.89, "r²SCAN": 1.83}, "−1/−2": {"HSE06": 2.4, "HISS": 2.52, "TASK": 2.36, "r²SCAN": 2.08}}}, "agreement_of_the_functionals": {"spread_of_the_binding_energy_at_mid-gap": "0.39 eV, or 10% of HSE06's binding energy", "all_give_the_reaction_with_the_elements_one_sign": true}, "bare_at_mid-gap_in_HSE06": [{"charge": "0", "net_spin_moment_mu_B": 0, "atoms": [{"atom": "Mo20", "bonds_angstrom": {"S8": 2.354, "S11": 2.37, "S22": 2.374, "S21": 2.376, "S10": 2.379}, "iao_charge": 0.38, "iao_charge_in_the_clean_stack": 0.41}, {"atom": "Mo6", "bonds_angstrom": {"S8": 2.355, "S3": 2.372, "S2": 2.374, "S28": 2.376, "S27": 2.381}, "iao_charge": 0.38, "iao_charge_in_the_clean_stack": 0.41}, {"atom": "Mo17", "bonds_angstrom": {"S8": 2.357, "S40": 2.366, "S18": 2.378, "S19": 2.38, "S39": 2.389}, "iao_charge": 0.37, "iao_charge_in_the_clean_stack": 0.41}], "distances_across_the_defect_angstrom": {"Mo20–Mo17": 3.08, "Mo6–Mo17": 3.08, "Mo20–Mo6": 3.09}, "largest_move_of_a_host_atom_angstrom": {"within 5 Å": 0.12, "beyond": 0.08}, "localised_orbitals": [{"eV": -0.14, "spin": "both", "filling": 1.0, "share_on_the_near_atoms": 0.52, "largest_shares": {"Mo17": 0.11, "Mo6": 0.11, "Mo20": 0.1, "S8": 0.05}}, {"eV": 1.78, "spin": "both", "filling": 0.0, "share_on_the_near_atoms": 0.73, "largest_shares": {"Mo17": 0.24, "Mo20": 0.17, "Mo6": 0.17}}, {"eV": 1.82, "spin": "both", "filling": 0.0, "share_on_the_near_atoms": 0.75, "largest_shares": {"Mo6": 0.22, "Mo20": 0.21, "Mo17": 0.14}}], "included_correction_for_periodic_images_eV": 0.0}], "passivated_in_HSE06": [{"charge": "+1", "net_spin_moment_mu_B": 0, "atoms": [{"atom": "H199", "bonds_angstrom": {"O160": 0.966}, "iao_charge": 0.35}], "new_bonds_angstrom": {"O160–H199": 0.97}, "largest_move_of_a_host_atom_angstrom": {"within 5 Å": 0.26, "beyond": 0.31}, "localised_orbitals": [{"eV": 1.7, "spin": "both", "filling": 0.0, "share_on_the_near_atoms": 0.28, "largest_shares": {"Mo17": 0.2, "Mo6": 0.2, "Mo20": 0.17}}], "included_correction_for_periodic_images_eV": 0.08, "near_atoms_angstrom": {"H199": [0.0, -0.01, 0.0], "O160": [0.29, 0.13, 0.91], "S2": [-1.03, -0.51, -1.77], "Hf75": [-1.25, 0.96, 2.22], "Hf69": [0.9, -1.47, 2.11], "S10": [0.53, 2.2, -1.74], "O128": [-2.8, 0.59, 1.09], "O139": [-0.64, 2.78, 1.36], "O166": [-1.1, -0.85, 3.01], "O95": [0.73, 1.2, 3.27], "O190": [-0.31, -3.15, 1.69], "Mo6": [0.53, -1.39, -3.31], "O124": [2.93, -0.88, 1.99], "S27": [0.52, -3.18, -1.75], "Hf77": [1.38, 2.77, 2.01], "Mo9": [-1.08, 1.32, -3.27], "S4": [-2.65, 2.26, -1.71]}}, {"charge": "0", "net_spin_moment_mu_B": 1, "atoms": [{"atom": "H199", "bonds_angstrom": {"O160": 0.969}, "iao_charge": 0.35}, {"atom": "Mo6", "bonds_angstrom": {"S3": 2.353, "S8": 2.359, "S2": 2.37, "S28": 2.389, "S27": 2.395}, "iao_charge": 0.35, "iao_charge_in_the_clean_stack": 0.41}, {"atom": "Mo17", "bonds_angstrom": {"S19": 2.358, "S8": 2.369, "S18": 2.378, "S40": 2.379, "S39": 2.403}, "iao_charge": 0.35, "iao_charge_in_the_clean_stack": 0.41}, {"atom": "Mo20", "bonds_angstrom": {"S8": 2.36, "S22": 2.375, "S11": 2.379, "S21": 2.382, "S10": 2.382}, "iao_charge": 0.36, "iao_charge_in_the_clean_stack": 0.41}], "new_bonds_angstrom": {"O160–H199": 0.97}, "largest_move_of_a_host_atom_angstrom": {"within 5 Å": 0.26, "beyond": 0.27}, "hirshfeld_spins": {"Mo6": 0.64, "Mo17": 0.62, "Mo20": -0.32}, "hyperfine_couplings_MHz": [{"atom": "Mo6", "isotope": "Mo-95", "isotropic": 40.7, "principal_values": [14.2, 30.8, 77.0]}, {"atom": "Mo17", "isotope": "Mo-95", "isotropic": 40.5, "principal_values": [15.4, 30.0, 76.2]}, {"atom": "Mo20", "isotope": "Mo-95", "isotropic": 16.8, "principal_values": [2.3, 9.6, 38.5]}, {"atom": "Mo38", "isotope": "Mo-95", "isotropic": -7.2, "principal_values": [-15.5, -5.7, -0.4]}], "included_correction_for_periodic_images_eV": -0.1}, {"charge": "−1", "net_spin_moment_mu_B": 2, "atoms": [{"atom": "H199", "bonds_angstrom": {"Mo6": 2.029, "Mo17": 2.035, "Mo20": 2.049}, "bond_angles_degrees": [100.3, 101.1, 101.3], "iao_charge": -0.2}, {"atom": "Mo20", "bonds_angstrom": {"H199": 2.049, "S11": 2.373, "S22": 2.376, "S8": 2.389, "S21": 2.389, "S10": 2.392}, "iao_charge": 0.4, "iao_charge_in_the_clean_stack": 0.41}, {"atom": "Mo17", "bonds_angstrom": {"H199": 2.035, "S40": 2.369, "S19": 2.385, "S18": 2.391, "S8": 2.394, "S39": 2.401}, "iao_charge": 0.4, "iao_charge_in_the_clean_stack": 0.41}, {"atom": "Mo6", "bonds_angstrom": {"H199": 2.029, "S3": 2.372, "S28": 2.381, "S2": 2.389, "S8": 2.39, "S27": 2.395}, "iao_charge": 0.4, "iao_charge_in_the_clean_stack": 0.41}], "new_bonds_angstrom": {"Mo6–H199": 2.03, "Mo17–H199": 2.03, "Mo20–H199": 2.05}, "largest_move_of_a_host_atom_angstrom": {"within 5 Å": 0.16, "beyond": 0.19}, "hirshfeld_spins": {"Mo20": 0.65, "Mo17": 0.65, "Mo6": 0.63}, "hyperfine_couplings_MHz": [{"atom": "H199", "isotope": "H-1", "isotropic": -58.8, "principal_values": [-70.2, -53.4, -52.7]}, {"atom": "Mo17", "isotope": "Mo-95", "isotropic": 27.8, "principal_values": [17.1, 19.3, 47.0]}, {"atom": "Mo20", "isotope": "Mo-95", "isotropic": 26.7, "principal_values": [15.6, 18.4, 46.2]}, {"atom": "Mo6", "isotope": "Mo-95", "isotropic": 25.7, "principal_values": [15.0, 17.4, 44.6]}], "localised_orbitals": [{"eV": 1.06, "spin": "up", "filling": 1.0, "share_on_the_near_atoms": 0.8, "largest_shares": {"Mo17": 0.26, "Mo20": 0.17, "Mo6": 0.09, "H199": 0.08}}, {"eV": 1.1, "spin": "up", "filling": 1.0, "share_on_the_near_atoms": 0.8, "largest_shares": {"Mo6": 0.25, "Mo20": 0.18, "H199": 0.08, "Mo17": 0.08}}], "included_correction_for_periodic_images_eV": 0.03}, {"charge": "−2", "net_spin_moment_mu_B": 1, "atoms": [{"atom": "H199", "bonds_angstrom": {"Mo6": 1.861, "Mo20": 2.154, "Mo17": 2.168}, "bond_angles_degrees": [90.0, 103.7, 106.0], "iao_charge": -0.17}, {"atom": "Mo20", "bonds_angstrom": {"H199": 2.154, "S22": 2.377, "S8": 2.378, "S11": 2.388, "S21": 2.389, "S10": 2.393}, "iao_charge": 0.4, "iao_charge_in_the_clean_stack": 0.41}, {"atom": "Mo17", "bonds_angstrom": {"H199": 2.168, "S19": 2.348, "S18": 2.376, "S8": 2.386, "S40": 2.389, "S39": 2.42}, "iao_charge": 0.32, "iao_charge_in_the_clean_stack": 0.41}], "new_bonds_angstrom": {"Mo6–H199": 1.86, "Mo17–H199": 2.17, "Mo20–H199": 2.15}, "largest_move_of_a_host_atom_angstrom": {"within 5 Å": 0.24, "beyond": 0.53}, "hirshfeld_spins": {"Mo20": 0.69, "Mo17": 0.27, "Mo32": -0.14, "Mo6": 0.12}, "hyperfine_couplings_MHz": [{"atom": "Mo20", "isotope": "Mo-95", "isotropic": 59.7, "principal_values": [33.8, 43.6, 101.8]}, {"atom": "Mo17", "isotope": "Mo-95", "isotropic": 30.1, "principal_values": [14.0, 23.8, 52.5]}, {"atom": "H199", "isotope": "H-1", "isotropic": -40.3, "principal_values": [-51.1, -45.9, -24.0]}, {"atom": "Mo32", "isotope": "Mo-95", "isotropic": -13.8, "principal_values": [-22.9, -14.9, -3.6]}], "localised_orbitals": [{"eV": 1.67, "spin": "up", "filling": 1.0, "share_on_the_near_atoms": 0.8, "largest_shares": {"Mo20": 0.33, "Mo6": 0.16, "H199": 0.08}}, {"eV": 1.84, "spin": "up", "filling": 1.0, "share_on_the_near_atoms": 0.8, "largest_shares": {"Mo17": 0.34, "Mo6": 0.11, "Mo20": 0.08, "H199": 0.08}}, {"eV": 2.1, "spin": "down", "filling": 1.0, "share_on_the_near_atoms": 0.78, "largest_shares": {"Mo17": 0.24, "Mo6": 0.18, "H199": 0.08, "Mo20": 0.06}}], "included_correction_for_periodic_images_eV": 0.12}], "hydrogen's_vibrations_in_r²SCAN": {"charge": "+1", "stretches_with_only_that_bond's_atoms_moving_per_cm": [{"bond": "O160–H199", "length_angstrom": 0.971, "with_H": {"harmonic": 3568, "anharmonic_fundamental": 3315}, "with_D": {"harmonic": 2597, "anharmonic_fundamental": 2464}}], "harmonic_modes_of_its_H_with_all_other_atoms_held_per_cm": [428, 739, 3470], "their_zero_point_energy_eV": {"H": 0.287, "D": 0.203}}, "higher_forms_with_the_passivant": {"charge +1": {"r²SCAN": [{"eV_higher": 0.21, "net_spin_moment_mu_B": 0, "new_bonds_angstrom": {"O124–H199": 0.97}}, {"eV_higher": 1.09, "net_spin_moment_mu_B": 0, "new_bonds_angstrom": {"Mo6–H199": 2.06, "Mo17–H199": 2.03, "Mo20–H199": 2.05}}]}, "charge 0": {"r²SCAN": [{"eV_higher": 0.62, "net_spin_moment_mu_B": 1, "new_bonds_angstrom": {"Mo6–H199": 1.97, "Mo17–H199": 2.24, "Mo20–H199": 1.97}}]}, "charge −1": {"HSE06": [{"eV_higher": 0.06, "net_spin_moment_mu_B": 2, "new_bonds_angstrom": {"O160–H199": 0.97}}, {"eV_higher": 0.32, "net_spin_moment_mu_B": 0, "new_bonds_angstrom": {"Mo6–H199": 1.82, "Mo17–H199": 2.22, "Mo20–H199": 2.18}}], "r²SCAN": [{"eV_higher": 0.19, "net_spin_moment_mu_B": 0, "new_bonds_angstrom": {"Mo6–H199": 1.83, "Mo17–H199": 2.2, "Mo20–H199": 2.18}}]}, "charge −2": {"r²SCAN": [{"eV_higher": 0.04, "net_spin_moment_mu_B": 1, "new_bonds_angstrom": {"Mo6–H199": 2.11, "Mo17–H199": 2.11, "Mo20–H199": 1.91}}]}}, "run_times": ["r²SCAN relaxation in our DFT code, 51 runs (197 to 199 atoms): 98 to 1,649 s each on 16 vCPUs (AMD EPYC, AMD EPYC 9755, Intel Xeon).", "search of the defect's forms with the learned potential PET-MAD, 6 runs (197 to 199 atoms): 93 to 517 s each on 16 vCPUs (AMD EPYC).", "r²SCAN single point with a search for lower states in our DFT code, 8 runs (197 to 199 atoms): 271 to 1,085 s each on 16 vCPUs (AMD EPYC).", "r²SCAN rough single points on the proposed forms in our DFT code, 9 runs (197 to 199 atoms): 79 to 225 s each on 16 vCPUs (AMD EPYC).", "relaxations with a learned potential, and not DFT, 23 runs (197 to 199 atoms): 4 to 18 s each on one shared H100.", "HSE06 relaxation in our DFT code (198 atoms): 648 s on 16 vCPUs (AMD EPYC).", "HSE06 single point with a search for lower states in our DFT code, 6 runs (197 to 199 atoms): 53 to 150 s each on one H200.", "HSE06 relaxation in our DFT code, 10 runs (197 to 199 atoms): 17 to 53 s each on one H200.", "HSE06 relaxation in our DFT code, 9 runs (197 to 199 atoms): 21 to 48 s each on one H100.", "r²SCAN relaxation in our DFT code, 45 runs (198 atoms): 14 to 43 s each on one H100.", "r²SCAN single point with a search for lower states in our DFT code, 8 runs (198 atoms): 20 to 57 s each on one H100.", "HSE06 single point with a search for lower states in our DFT code, 6 runs (198 to 199 atoms): 57 to 155 s each on one H100.", "HISS single point with a search for lower states in our DFT code, 4 runs (197 atoms): 116 to 217 s each on one H200.", "HISS single point with a search for lower states in our DFT code, 5 runs (198 atoms): 92 to 183 s each on one H100.", "TASK single point with a search for lower states in our DFT code, 5 runs (197 to 198 atoms): 391 to 1,031 s each on 16 vCPUs (AMD EPYC).", "TASK single point with a search for lower states in our DFT code, 4 runs (198 atoms): 24 to 40 s each on one H100.", "r²SCAN displacements of hydrogen in our DFT code (198 atoms): 745 s on 16 vCPUs (Intel Xeon 6975P-C)."]}